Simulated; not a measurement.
{"formula": "C20H16N4O16Yb2", "space_group": "P-1", "property": "Bader charges", "method": {"name": "r²SCAN+rVV10, with Bader's analysis of the density", "program": "our DFT code", "known_error": "In our tests on over 100 crystals, our DFT code's and VASP's mean charges of an element differed by 0.01 e in the median, and by about 0.3 e at most, in perchlorates, where our DFT code's match a calculation with all the electrons."}, "notes": ["Sites are numbered by element in the order of the structure's list, and are given only where an element's atoms differ by 0.05 e or more.", "A Bader charge is not an oxidation state: in a salt it's usually smaller, and in an alloy it also counts how the atoms share the space.", "Our own script averages the atoms' charges, and gives any maximum of the density on a bond between two like atoms of a non-metal or metalloid to those atoms.", "The values leave out spin–orbit coupling.", "The remaining notes are on the crystal's structure and ground state.", "r²SCAN binds trivalent Yb too weakly, by about 0.6 eV for each Yb atom beyond its usual error, and divalent YbCl₂ by 0.4, in our tests against measurement. It also puts Yb's filled 4f levels too high, which narrows the gap of a compound of divalent Yb or closes it.", "Beside the open 4f shell of trivalent Ce, Eu or Yb, the gap in r²SCAN+rVV10 usually opens at the 4f levels, and was 4 to 8 times too narrow in our tests on five oxides.", "r²SCAN+rVV10 can choose the wrong magnetic order, or give one to a crystal that really has none."], "caution": "The crystal's structure or ground state is in some doubt; see the notes after the results.", "structure": {"cell": {"a": 6.658, "b": 7.334, "c": 11.896, "alpha": 86.88, "beta": 77.1, "gamma": 81.13}, "sites": [["N", "2i", 0.0932, 0.2856, 0.11], ["N", "2i", 0.2478, 0.6349, 0.8765], ["H", "2i", 0.1059, 0.6008, 0.7368], ["H", "2i", 0.2272, 0.2703, 0.1391], ["H", "2i", 0.2651, 0.8063, 0.533], ["H", "2i", 0.3508, 0.1209, 0.8967], ["H", "2i", 0.3487, 0.4977, 0.2764], ["H", "2i", 0.4167, 0.6854, 0.0693], ["H", "2i", 0.4094, 0.7787, 0.4105], ["H", "2i", 0.4849, 0.649, 0.7923], ["Yb", "2i", 0.3231, 0.1663, 0.4222], ["C", "2i", 0.0572, 0.2403, 0.0062], ["C", "2i", 0.0862, 0.5468, 0.515], ["C", "2i", 0.0908, 0.1377, 0.8161], ["C", "2i", 0.0922, 0.6427, 0.824], ["C", "2i", 0.1257, 0.8084, 0.1745], ["C", "2i", 0.1592, 0.7064, 0.9837], ["C", "2i", 0.1843, 0.1608, 0.9068], ["C", "2i", 0.2302, 0.8483, 0.2673], ["C", "2i", 0.2271, 0.0739, 0.7034], ["C", "2i", 0.2514, 0.7289, 0.0751], ["O", "2i", 0.0286, 0.703, 0.5613], ["O", "2i", 0.1767, 0.1463, 0.6131], ["O", "2i", 0.1882, 0.0088, 0.3073], ["O", "2i", 0.2676, 0.4639, 0.4925], ["O", "2i", 0.3615, 0.7214, 0.2964], ["O", "2i", 0.3736, 0.3636, 0.2613], ["O", "2i", 0.387, 0.9577, 0.7052], ["O", "2i", 0.3943, 0.8445, 0.4859]], "relaxed_in": "r²SCAN+rVV10", "starting_structure": "a measured one from the Crystallography Open Database"}, "values": {"mean_charges_e": {"N": -1.31, "H": 0.42, "Yb": 2.27, "C": 0.72, "O": -1.28}, "charges_of_unlike_sites_e": {"H1": 0.15, "H2": 0.51, "H3": 0.64, "H4": 0.08, "H5": 0.64, "H6": 0.07, "H7": 0.66, "H8": 0.64, "C1": 0.41, "C2": 1.74, "C3": 0.0, "C4": 1.12, "C5": -0.02, "C6": 0.46, "C7": 0.03, "C8": 1.73, "C9": 1.74, "C10": -0.02}, "mean_basin_volumes_Å3": {"N": 14.8, "H": 3.7, "Yb": 11.9, "C": 8.2, "O": 15.1}}, "ground_state": {"method": "r²SCAN+rVV10", "program": "our DFT code", "energy_above_hull_meV_per_atom": 127, "magnetic_order": "antiferromagnetic", "kind_of_order_is_decided_in_this_method": false}, "notes_on_the_results": {"notes": ["The basins leave out 2% of the cell, where the density is under 0.001 electrons per bohr³.", "The remaining notes are on the crystal's structure and ground state.", "The magnetic order is undecided, since the lowest states are too close to rank with confidence.", "The gap depends on the order: in r²SCAN+rVV10 and on the same k-points, another state, with a net moment of 1.0 μB per formula unit, has a gap that is 0.06 eV narrower."]}, "run_times": {"this_property": ["Our DFT code, r²SCAN+rVV10 single point with Bader charges (58 atoms, 80 k-points, spin-polarised): 5.5 min on 16 vCPUs (AMD EPYC)."]}}